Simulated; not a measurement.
{"material": "P4/mmm TiAlN₂(001) [rock salt (100)] on Im-3m Na(100)", "family": "joints between two conductors", "design": {"substrate": "Na", "film": "TiAlN2", "fit": 1}, "method": "One abrupt interface between two stoichiometric slabs in vacuum, at 0 K, with the film strained to the substrate. Indices are on the axes of each space group's standard setting. Each crystal was relaxed beforehand in r²SCAN+rVV10 in VASP. The learned potential PET-MAD ranked its faces and endings, and with D3 chose the arrangement, and but for magnetic metals and some other magnets set the film's thinning and inner displacements and each slab's far face, which DFT holds as they are. r²SCAN+rVV10 in our DFT code (PAW, 480 eV, dipole correction) relaxed up to 6 Å on each side of the interface, and the same atoms of each slab alone, for up to three pairs of endings. The values are those of the pair with the highest work of separation less the cost of its two cuts, which is the potential's less what the bare slabs gain in DFT.", "check_against_measurements": {"summary": "The works were compared with published values for 30 pairs. The 6 pairs of solid elements, whose values rest on estimated surface energies, were 0.27 J/m² off (root mean square), but the 24 of a metal on a carbide, nitride or boride, mostly measured as liquid drops and then raised by 28% (the median by which the solid metals' calculated surface energies exceed their liquids' measured surface tensions), were 1.3 J/m² too high on average, and their differences hardly beat predicting none (1.15 against 1.26 J/m²). The work functions of 41 faces, nearly all of elements, were 0.31 eV off, and 0.11 eV too low on average. Works between other compounds, and the distance, are unchecked. About a fifth of the library was added after this comparison: most of its magnets, ordered alloys and semimetals, every crystal of over 24 atoms, and those with Pr, Nd or a noble gas.", "properties": {"work of separation": {"bar": "missed, with an error in a change of 1.18 J/m², against a bar of 0.45 and 1.44 for predicting no change", "least_change_taken_as_resolved": "1.45 J/m²"}, "contact potential": {"bar": "missed, with an error in a change of 0.41 eV, against a bar of 0.30 and 0.82 for predicting no change", "least_change_taken_as_resolved": "0.45 eV"}}}, "warnings": ["Under this face, TiAlN₂'s ordered cell has planes with unlike shares of Al and Ti, where a random alloy's are alike. So its bare levels and the values belong to this ordering and ending, and needn't be the alloy's.", "TiAlN₂ is a small ordered cell, which stands for a crystal whose mixed atoms are usually disordered.", "Nothing tests how far the two crystals would react in time, or whether this interface could be grown. Other faces, endings or oxygen contents can give very different values."], "substrate": {"formula": "Na", "space_group": "Im-3m", "lattice_lengths_A": [4.183, 4.183, 4.183], "face": "(100)", "cells_in_the_ending": 1, "outer_planes_before_relaxing": "Na, Na at 2.1 Å", "bare_work_function_eV": 2.66}, "film": {"formula": "TiAlN2", "space_group": "P4/mmm", "lattice_lengths_A": [2.923, 2.923, 4.207], "face": "(001)", "cells_in_the_ending": 1, "outer_planes_before_relaxing": "TiN, AlN at 2.1 Å", "on_the_relaxed_bare_face": "each element's outermost atom lies at a depth of 0.0 Å for N, 0.0 Å for Ti and 2.1 Å for Al", "note": "The lattice lengths are the unstrained crystal's, and the bare levels the strained film's.", "bare_work_function_eV": 1.69}, "fit": "2 cells of TiAlN₂(001) on 1 of Na(100), with [1-10] along [001], in 17.5 Å² and 30 atoms; the film is strained by +1.2% and +1.2% in the plane and −0.6% along its normal", "values": {"work_of_separation_J_per_m2": 0.57, "shortest_distance_across_A": 2.68, "contact_potential_eV": -0.97}, "standard_errors": {}, "definitions": {"work_of_separation_J_per_m2": "The energy to part the interface into two relaxed slabs, with the film still strained.", "shortest_distance_across_A": "The shortest distance between an atom of the substrate and one of the film.", "contact_potential_eV": "The film's work function less the substrate's, on the bare faces that join."}, "search": ["the learned potential PET-MAD, with D3's dispersion, relaxed 32 placings of 2 pairs of endings, and has a work of separation of 0.52 J/m² for this one", "TiAlN₂ ends, before relaxing and in one cell of its face, in TiN, AlN at 2.1 Å", "TiAlN₂'s indices are on its ordered cell's axes, and its (001) is the (100) face of its parent rock salt"], "other_endings": ["in the same DFT with TiAlN₂ ending in AlN, TiN at 2.1 Å, which ranks 0.14 J/m² behind: contact potential −0.01 eV and work of separation 0.43 J/m², with a bare work function of 2.65 eV for TiAlN₂ and N–Na nearest across (its joined cell's furthest atom, of Na, moved 0.13 Å)"], "bonding": "shortest distance across 2.68 Å (N–Na, the film's atom first); contacts within 1.17 times their covalent radii and 0.7 Å of both atoms' shortest: N–Na 5.7 per nm² at 2.68 Å", "structure": {"cell_A": [[4.183, 0.0, 0.0], [0.0, 4.183, 0.0], [0.0, 0.0, 38.4]], "symbols": "Na Na Na Na Na Na Al N Ti N Al N Ti N Al N Ti N Al N Ti N Al N Ti N Al N Ti N", "substrate_atoms": 6, "positions_from_the_learned_potential_A": [[2.1, 2.1, 7.43], [0.0, 0.0, 9.59], [2.09, 2.09, 11.66], [0.01, 4.16, 13.74], [2.11, 2.03, 15.79], [0.03, 4.1, 17.82], [0.05, 4.08, 30.88], [0.04, 1.99, 30.97], [0.05, 1.98, 28.83], [0.05, 4.08, 28.82], [0.05, 4.08, 26.76], [0.05, 1.99, 26.76], [0.05, 1.99, 24.7], [0.05, 4.08, 24.69], [0.05, 4.08, 22.63], [0.05, 1.99, 22.63], [0.05, 1.98, 20.62], [0.05, 4.08, 20.57], [2.14, 1.99, 30.88], [2.13, 4.08, 30.97], [2.14, 4.08, 28.83], [2.14, 1.99, 28.82], [2.14, 1.99, 26.76], [2.14, 4.08, 26.76], [2.14, 4.08, 24.7], [2.14, 1.98, 24.7], [2.14, 1.99, 22.63], [2.14, 4.08, 22.63], [2.14, 4.08, 20.62], [2.14, 1.99, 20.63]], "relaxed_positions_A": [[2.1, 2.1, 7.43], [0.0, 0.0, 9.59], [2.09, 2.09, 11.66], [0.01, 4.16, 13.8], [2.12, 2.03, 15.99], [0.03, 4.1, 17.9], [0.05, 4.08, 30.93], [0.04, 1.99, 31.02], [0.04, 1.99, 28.88], [0.04, 4.08, 28.87], [0.04, 4.08, 26.81], [0.04, 1.99, 26.81], [0.04, 1.99, 24.72], [0.04, 4.08, 24.74], [0.04, 4.08, 22.63], [0.04, 1.99, 22.65], [0.04, 1.99, 20.59], [0.04, 4.08, 20.57], [2.14, 1.99, 30.93], [2.13, 4.08, 31.02], [2.14, 4.08, 28.88], [2.14, 1.99, 28.87], [2.14, 1.99, 26.81], [2.14, 4.08, 26.81], [2.14, 4.08, 24.72], [2.14, 1.99, 24.74], [2.14, 1.99, 22.64], [2.14, 4.08, 22.65], [2.14, 4.08, 20.59], [2.14, 1.99, 20.63]], "largest_force_eV_per_A": 0.028}, "run_times": ["structure search with the learned potential PET-MAD and D3 (30 atoms): 81 s on 16 vCPUs (AMD EPYC).", "r²SCAN+rVV10 relaxation of a slab in our DFT code, 5 runs (6 to 30 atoms): 16 to 61 s each on 16 vCPUs (AMD EPYC, Intel Xeon).", "r²SCAN+rVV10 single point of a slab in our DFT code, 5 runs (6 to 30 atoms): 7 to 28 s each on 16 vCPUs (AMD EPYC, Intel Xeon)."]}